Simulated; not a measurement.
{"material": "P4₂/nmc ZrO₂(001) on P6₃mc MoN(10-10)", "what": "A dielectric film's permittivity, and the inverse capacitance of its ideal interface, calculated in r²SCAN+rVV10", "check_against_measurements": "The interface capacitance from this method failed its check against measurements, so it is only an ideal, abrupt interface's and shouldn't be taken for a real device's. On six measured capacitors it did worse than guessing, being about 60 m²/F too low for two of amorphous Al₂O₃, for which sapphire stood in, and from 7 too low to 9 too high for the others. The permittivities were far better than guessing, but also missed the bars that were set beforehand: the static one through a few crystals with soft modes, and the electronic one narrowly.", "cell": {"method": "Both lattices are from r²SCAN+rVV10 in VASP, and the electrode is strained to fit the film. This is the pair's smallest fit, whose faces needn't be those that would grow. The learned potential PET-MAD, with D3's dispersion, relaxed 64 placings and chose the endings and how the two lie. r²SCAN+rVV10 in our DFT code then relaxed the stack to 0.01 eV/Å, within any symmetry that it nearly had, and with the electrode's last 3 Å held where that potential left it. The DFT runs have no spin. It wasn't searched for unstable modes, and nothing tests whether the two would react.", "film": {"bulk_lattice_lengths_A": [3.596, 3.596, 5.201], "atoms": 135, "thickness_between_outer_atoms_A": 22.9, "plane_at_the_interface_before_relaxing": "5 O"}, "electrode": {"bulk_lattice_lengths_A": [5.733, 5.733, 5.637], "atoms": 64, "thickness_between_outer_atoms_A": 9.0, "plane_at_the_interface_before_relaxing": "4 N", "strain_in_the_plane": "+0.9% and −0.8%"}, "shortest_distance_across": "2.00 Å, from the electrode's Mo to the film's O"}, "definitions": "The permittivity is along the film's normal. For a film of thickness t, 1/C per area is t/(ε ε₀) plus this one interface's inverse capacitance, and a capacitor's other interface adds its own. t counts from where the film would begin if all its atoms had the density of its middle, and each Å by which that plane is moved into the film adds 11.29/ε m²/F. A negative value only means that the film acts thinner than t. The added oxide thickness is the same quantity in Å of SiO₂. The electrode's imperfect screening is included. A small part of that, the Fermi level's rise within its bands, was worked out from its levels outside the program. Here t counts from 0.36 Å above the electrode's highest atom. Our DFT code's own output counts t from the input's dielectric_boundary, midway between the two sides, and lacks that small part, so it prints another value.", "with_relaxed_ions": {"method": "r²SCAN+rVV10, on 3×3 k-points with 0.15 eV of Gaussian smearing. A charged sheet over the film draws in 3×10¹² electrons per cm², and the values come from a straight line through the potential's change in the film. The ions relax in its field, at 0 K, with the film free along its normal and in shear but clamped in its plane. Constant forces cancel those that the first relaxation left.", "program": "Our DFT code (PAW, 500 eV)", "known_error": "The permittivity was a median of 4% from measurements at room temperature, on 39 crystals, but four of the five measured above 30 came out 18 to 110% too high. The inverse capacitance failed its check, and in trials on about 40 stacks a thicker film, a tighter relaxation or an electrode's finer k-mesh moved it by up to 0.8 m²/F, but for one that then fell into another structure.", "warnings": ["Some of these results are doubtful; see the notes after them."], "errors_from_the_lines_bend_and_any_leak_alone": {"permittivity": 1.0, "inverse_capacitance_m2_per_F": 0.4}, "static_permittivity": 18.2, "inverse_interface_capacitance_m2_per_F": -1.0, "added_oxide_thickness_A": -0.3, "notes_on_the_results": {"warnings": ["The gate stack's results may be inaccurate because the permittivity varies by 5.2% near the middle of the film. Use a thicker film of one material."]}}, "with_frozen_ions": {"method": "r²SCAN+rVV10, on 3×3 k-points with 0.15 eV of Gaussian smearing. A charged sheet over the film draws in 3×10¹² electrons per cm², and the values come from a straight line through the potential's change in the film. The ions are frozen.", "program": "Our DFT code (PAW, 500 eV)", "known_error": "The permittivity was 5% too high on average, against 36 measured crystals. This inverse capacitance wasn't compared with measurements. A k-mesh twice as fine moved it by up to 0.3 m²/F on ten electrodes. VASP repeated it within 0.5 on five of the six stacks that had a value in both codes.", "warnings": ["Some of these results are doubtful; see the notes after them."], "errors_from_the_lines_bend_and_any_leak_alone": {"permittivity": 0.05, "inverse_capacitance_m2_per_F": 0.3}, "electronic_permittivity": 4.74, "inverse_interface_capacitance_m2_per_F": -1.0, "added_oxide_thickness_A": -0.3, "notes_on_the_results": {"warnings": ["The gate stack's results may be inaccurate because the permittivity varies by 1.1% near the middle of the film. Use a thicker film of one material."]}}, "bulk_crystal": {"method": "The dielectric response of the film's bulk crystal in r²SCAN+rVV10, along the film's normal, at 0 K and in a fixed cell", "program": "our DFT code", "known_error": "Against measurements, the electronic value was 5% too high on average (41 crystals). The static one was a median of 5% off (43), but up to 60% too high where a mode is soft, and over three times too high in rutile.", "warnings": ["Some of these results are doubtful; see the notes after them."], "pressure_at_this_lattice_GPa": -0.3, "static_permittivity": 18.1, "electronic_permittivity": 4.73, "notes_on_the_results": {"warnings": ["The static dielectric tensor may be off by 0.1% because a polar mode is soft. Rerun with .accuracy('high') and without any SCF tolerance, then compare the two tensors."]}}, "structure": {"about": "As relaxed above. The first 135 atoms are the film's.", "cell_in_the_plane_A": [[3.596, 7.192], [-7.192, 3.596]], "symbols": "O Zr O O Zr O O Zr O O Zr O O Zr O O Zr O O Zr O O Zr O O Zr O O Zr O O Zr O O Zr O O Zr O O Zr O O Zr O O Zr O O Zr O O Zr O O Zr O O Zr O O Zr O O Zr O O Zr O O Zr O O Zr O O Zr O O Zr O O Zr O O Zr O O Zr O O Zr O O Zr O O Zr O O Zr O O Zr O O Zr O O Zr O O Zr O O Zr O O Zr O O Zr O O Zr O O Zr O O Zr O O Zr O N N Mo Mo Mo Mo N N N N Mo Mo Mo Mo N N N N Mo Mo Mo Mo N N N N Mo Mo Mo Mo N N N N Mo Mo Mo Mo N N N N Mo Mo Mo Mo N N N N Mo Mo Mo Mo N N N N Mo Mo Mo Mo N N", "positions_A": "-1.79 3.60 38.48; -1.79 5.40 37.54; -3.59 5.40 36.61; -1.79 3.61 35.87; -3.59 3.61 34.90; -3.59 5.41 33.90; -1.79 3.61 33.28; -1.79 5.41 32.28; -3.59 5.41 31.26; -1.79 3.61 30.69; -3.59 3.61 29.67; -3.59 5.40 28.64; -1.80 3.61 28.09; -1.80 5.41 27.06; -3.59 5.40 26.03; -1.79 3.60 25.48; -3.61 3.61 24.47; -3.61 5.40 23.42; -1.81 3.61 22.86; -1.77 5.43 21.85; -3.59 5.40 20.80; -1.75 3.59 20.21; -3.64 3.59 19.36; -3.54 5.35 18.16; -1.64 3.67 17.52; -1.77 5.58 16.68; -4.68 3.49 15.88; -1.79 7.20 38.48; -1.79 9.00 37.54; -3.59 9.00 36.61; -1.79 7.20 35.87; -3.59 7.20 34.90; -3.59 9.00 33.90; -1.79 7.20 33.29; -1.79 9.00 32.28; -3.59 9.00 31.26; -1.79 7.20 30.70; -3.59 7.20 29.67; -3.59 9.00 28.64; -1.80 7.20 28.11; -1.80 9.00 27.08; -3.60 9.00 26.04; -1.80 7.20 25.52; -3.59 7.20 24.47; -3.58 9.00 23.44; -1.80 7.18 22.95; -1.81 9.00 21.91; -3.62 8.99 20.85; -1.78 7.23 20.40; -3.58 7.18 19.30; -3.63 9.00 18.30; -1.85 7.22 17.94; -1.87 9.09 16.92; -3.44 9.90 15.99; -5.39 3.60 38.48; -5.39 5.40 37.54; 0.01 1.81 36.61; -5.39 3.61 35.87; 3.60 7.21 34.90; 0.01 1.81 33.90; -5.39 3.61 33.29; -5.39 5.41 32.28; 0.00 1.81 31.26; -5.39 3.61 30.70; 0.01 0.01 29.67; 0.00 1.81 28.64; -5.39 3.61 28.12; -5.39 5.40 27.07; 0.00 1.81 26.03; -5.39 3.60 25.55; 0.01 0.01 24.48; -0.01 1.81 23.43; -5.40 3.61 23.01; -5.40 5.38 21.89; 0.00 1.74 20.84; -5.38 3.58 20.52; -0.01 0.05 19.36; 0.07 1.83 18.20; -5.44 3.64 18.14; -5.29 5.23 16.84; 0.32 2.11 15.58; 1.81 3.60 38.48; 1.81 5.40 37.54; 0.01 5.40 36.60; 1.81 3.61 35.87; 0.01 3.61 34.90; 0.01 5.41 33.90; 1.80 3.61 33.28; 1.80 5.41 32.28; 0.00 5.41 31.25; -5.39 7.20 30.69; 0.01 3.61 29.67; 0.00 5.40 28.63; -5.39 7.20 28.09; 1.80 5.41 27.07; 0.00 5.40 26.02; -5.40 7.20 25.49; 0.00 3.61 24.45; 0.00 5.41 23.40; -5.40 7.21 22.88; 1.77 5.41 21.86; -0.01 5.40 20.77; -5.42 7.17 20.25; 0.01 3.70 19.14; 0.09 5.51 18.15; -5.28 7.21 17.58; 1.91 5.48 16.64; -0.15 5.02 15.55; 1.81 7.20 38.48; -1.79 1.81 37.54; -3.59 1.81 36.61; 1.81 7.20 35.87; 0.01 7.20 34.90; 0.01 9.00 33.90; 1.80 7.20 33.29; -1.79 1.81 32.28; -3.59 1.81 31.26; 1.80 7.20 30.70; 0.00 7.20 29.67; -3.59 1.81 28.64; 1.80 7.20 28.10; -1.80 1.80 27.06; -3.60 1.81 26.03; 1.79 7.20 25.51; 0.00 7.20 24.47; -3.60 1.80 23.41; 1.80 7.20 22.92; -1.79 1.79 21.86; -3.59 1.84 20.79; 1.75 7.20 20.36; 0.01 7.27 19.25; -3.54 1.86 18.11; 1.85 7.28 17.77; -1.58 1.82 16.64; -1.29 7.61 15.54; 0.53 2.25 6.00; -5.73 3.16 6.01; -5.00 4.93 6.74; -4.07 2.18 6.77; -3.02 8.57 6.76; -2.11 5.85 6.77; -3.96 6.74 7.24; -3.09 4.04 7.22; 0.05 3.59 8.32; -6.18 4.51 8.31; -1.76 4.50 9.02; -2.64 7.17 9.01; -5.30 6.31 9.01; -4.40 3.59 8.99; -4.38 8.09 9.90; -3.54 5.38 9.91; -5.79 3.14 10.71; 0.56 2.25 10.71; -4.00 2.29 11.62; -4.87 4.89 11.63; -0.37 0.47 11.59; -1.26 3.10 11.57; -3.04 4.06 12.36; -4.01 6.74 12.35; -6.19 4.43 13.32; -1.74 9.06 13.33; -2.65 7.21 13.92; -1.70 4.48 13.93; -4.31 3.63 13.92; -5.33 6.30 13.89; -3.36 5.53 15.02; -2.49 2.64 14.79; -1.27 7.64 6.00; -0.34 4.96 6.01; 0.39 6.73 6.74; 1.32 3.98 6.77; -1.22 3.17 6.76; -0.32 0.46 6.77; -2.17 1.35 7.24; 2.31 5.84 7.22; -1.75 8.98 8.32; -0.79 6.31 8.31; -3.55 9.89 9.01; -0.84 1.78 9.02; 0.09 8.11 9.01; 0.99 5.38 9.02; -2.63 2.70 9.90; 1.86 7.19 9.90; -0.42 4.94 10.70; -1.26 7.66 10.72; 1.40 4.09 11.57; 0.51 6.71 11.58; -2.19 5.89 11.62; -3.05 8.52 11.62; 2.34 5.86 12.31; -2.20 1.34 12.30; -0.86 6.31 13.22; 0.08 3.57 13.18; -0.83 1.77 13.85; -3.63 9.84 13.90; 0.96 5.41 13.83; 0.09 8.08 13.90; 1.72 7.22 14.83; -4.57 8.03 14.77"}, "notes_on_the_results": {"warnings": ["At the interface, 2 O of the film's atoms lost at least half of their bonds within it."]}, "run_times": ["structure search with the learned potential PET-MAD and D3 (199 atoms): 789 s on 16 vCPUs (AMD EPYC).", "r²SCAN+rVV10 relaxation of the stack in our DFT code (199 atoms): 651 s on 32 vCPUs (AMD EPYC).", "r²SCAN+rVV10 gating of the stack with frozen ions in our DFT code (199 atoms): 561 s on 32 vCPUs (AMD EPYC).", "r²SCAN+rVV10 gating of the stack with relaxed ions in our DFT code (199 atoms): 1,799 s on 60 vCPUs (Intel Xeon).", "r²SCAN+rVV10 dielectric response of the bulk crystal in our DFT code (6 atoms): 16 s on 16 vCPUs (AMD EPYC)."]}